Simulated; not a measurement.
{"formula": "TiSe2", "space_group": "P-3m1", "property": "dilute substitutional solute", "of": {"solute": "Mn"}, "method": {"name": "r²SCAN+rVV10 supercell, relaxed in a fixed cell and corrected for its strain", "program": "dft", "known_error": "In pure non-magnetic metals, plain r²SCAN missed 22 measured heats of solution by 0.13 eV on average and up to 0.5, 32 changes of volume by 0.6 Å³ and up to 3.8, with transition metals' the worst, and 18 bindings with a vacancy by 0.07 eV and up to 0.2, and all three heats at saturation were 0.3 to 0.7 eV too high; no compound was checked."}, "notes": ["One atom of Mn took the place of one of Ti or Se in a supercell of 54 atoms that repeats every 10.6 Å, and the atoms were relaxed in the fixed cell. Each of two unlike sites was calculated."], "caution": "Some of these results are doubtful; see the notes after them.", "structure": {"cell": {"a": 3.543, "c": 6.083}, "sites": [["Ti", "1a", 0, 0, 0], ["Se", "2d", "1/3", "2/3", 0.2501]], "relaxed_in": "r²SCAN+rVV10", "starting_structure": "a measured one from the Crystallography Open Database"}, "values": {"replaces": "Ti", "heat_of_solution_from_its_element_eV": -1.85, "chemical_potential_of_the_replaced_atom_for_that_heat_from_its_element_eV": -3.91, "heat_of_solution_at_saturation_eV": 0.21, "change_of_volume_Å3_per_solute_atom": -2.0, "solute_moment_μB": 3.2}, "ground_state": {"method": "r²SCAN+rVV10", "program": "dft", "energy_above_hull_meV_per_atom": 0, "magnetic_order": "none"}, "notes_on_the_results": {"notes": ["Its heat of solution on Ti is −1.85 eV, counted from antiferromagnetic δ-Mn (space group Im-3m, lower in r²SCAN+rVV10 than its usual form), so dissolving it gives off heat. That is for the growth of the host that favours the solute most, with a chemical potential, counted from the element at 0 K, of −3.91 eV for Ti, in equilibrium with elemental Se. The heat would be 0.44 eV on Se, in the growth that favours each. So those differences needn't be site preferences. The Mn prefers the site of Ti to that of Se by 3.15 eV where the host is grown poorest in Ti, and the site of Ti to that of Se by 0.55 eV where it is poorest in Se. At saturation the heat on Ti is 0.21 eV, with chemical potentials, counted from the elements at 0 K, of −1.67 eV for Mn and −3.52 eV for Ti, in equilibrium with solid MnSe₂ (structure by analogy). That heat depends on how stable solid MnSe₂ really is, for which only a predicted structure was used. The higher the heat at saturation, the less dissolves.", "With the Mn on Ti, relaxing moves the nearest atoms: 6 Se by 0.05 Å inwards. The Mn stays on the site, and as nearest neighbours has 6 Se at 2.50 Å. By the cell's stress and the host's bulk modulus, each atom of Mn would shrink the crystal by 2.0 Å³, or 9% of a mean atom's volume. The Mn has a moment of 3.19 μB. A real solute's may fluctuate or be screened, which this calculation can't show, and its size and heat depend on it. The cell has a net moment of 3.06 μB, along the solute's.", "With the Mn on Se, a check fails. It changes the moments of atoms over 5.1 Å away by up to 0.4 μB, so the supercell has left the crystal's magnetic state. That bears only on a much dearer site's figure.", "No site between the atoms was calculated. Each cell was relaxed again after the Mn had been pushed 0.3 Å off its place, so that no symmetry could hold it. That lowered the cell's energy by 0.82 eV for the lone Mn on Se, and the results above are for that form. A lower form may still have been missed. Zero-point motion and the entropy of vibrations are left out.", "The remaining notes are on the crystal's structure and ground state.", "Only estimates put some other structures of this formula higher, so one may still be lower. They rest on stored DFT results in the DFT code's r²SCAN, shifted by a fit to the scale of the DFT code's r²SCAN+rVV10. Only the shift depends on structures that a learned potential relaxed."]}, "run_times": {"this_property": ["Choice of a supercell: 3 s on 16 vCPUs (AMD EPYC).", "r²SCAN+rVV10 single point, 8 runs: from 16 s (3 atoms, 2,592 k-points) to 3.8 min (54 atoms, 144 k-points, spin-polarised) on 16 vCPUs (AMD EPYC), summing to 13 min.", "r²SCAN+rVV10 single point (54 atoms, 144 k-points, spin-polarised): 6.2 min on 32 vCPUs (AMD EPYC).", "r²SCAN+rVV10 relaxation in a fixed cell, 9 runs (54 atoms, 18 k-points): from 30 s (3 steps) to 11 min (spin-polarised, 15 steps) on 16 vCPUs (AMD EPYC), summing to 25 min.", "Together these used 13 vCPU-hours.", "Its runs, timed or not, include those on the perfect crystal, but not any shared ones behind its elements' energies and its competing phases."]}}